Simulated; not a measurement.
{"title": "CHF₃ breaking its C–F bond, on bare monoclinic WO₃(001)", "sort": "an etchant's dissociation", "process": "chemical etching, by neutral molecules or atoms in a vacuum, with no ions, light or solvent", "equation": "the surface + CHF₃(g) → CHF₂ (on 1 O) + F (on 1 W)", "notation": "A star marks an atom that is bound to the rest of the solid, a dot a dangling bond, and (g) one molecule or atom in the gas.", "surface": "bare monoclinic WO₃(001).", "molecules": ["CHF₃, trifluoromethane"], "series": [{"series": "A molecule breaks one of its bonds on a bare surface (the surface: bare monoclinic WO₃(001))", "what_changes": "the etchant", "here": "CHF₃"}, {"series": "A molecule breaks one of its bonds on a bare surface (the etchant: CHF₃)", "what_changes": "the surface and its site", "here": "bare monoclinic WO₃(001)"}], "method": {"slab": "The slab was cut from the bulk crystal, with 4 layers of octahedra, of which the lowest 2 are held. Half of the outer W keep their upright O. Its back is bare and relaxed. For this record DFT relaxed all but the 64 held atoms of the slab's 128 (W₃₂O₉₆), in a periodic cell of 10.42 by 10.42 Å at 90° (1.08 nm²) that is 30 Å high.", "dft": "Plane-wave PAW DFT, with a cutoff of 570 eV (around which the plane waves fade out), a 2×2 mesh of k-points shifted from Γ by 0.5 and 0.5 of a step, Gaussian smearing of 0.01 eV and a dipole correction. Each gas is one molecule in a box, at the same cutoff. Structures were converged on r²SCAN+rVV10's own forces, to 0.03 eV/Å unless a doubt says otherwise, by our optimiser, in which a learned potential only chooses the next point. Each energy is then a single point with a search for lower electronic states, magnetic ones included. The values in HSE06-D3(BJ), rev-vdW-DF2, RPBE and ωB97M-V are such single points on r²SCAN+rVV10's structures, and not those methods' own minima or saddles. RPBE has no dispersion term, so can put a state that dispersion binds, as it does a large adsorbed molecule, far too high.", "search": "Paths were searched with the potential PET-MAD (PET-MAD-S 1.6, learned from r²SCAN without spin), with D3(BJ) added. From 9 choices of reacting atoms it relaxed 112 poses with the bonds half made, tried to climb from 16 of them to saddles, and drove the bonds from 10 other starts, and found 15 paths, repeats included. 2 of the lowest paths were then tried in DFT. The record gives one that runs downhill from the gas if there is one, and otherwise the lowest, preferring those without side reactions. Each saddle has a negative curvature in DFT, and was followed down on both sides. A lower path, or another reaction altogether, may exist. Any barrier between the gas and the path's start wasn't searched for in DFT. Beside those counts, a second search from 40 new starts, with another learned potential, offered DFT one further path. The lowest product was sought from poses of the whole gas, and then by 427 relaxations in another learned potential, with the fragments set down at random sites or as in like cases' products. DFT relaxed 4 of the forms that those searches gave. The times that are listed leave out those searches' runs on the potentials.", "zero_point_terms": "They are harmonic, from the vibrations of 13 atoms at and around the reacting bonds, with all the others held.", "warnings": "The optimiser's points go through the program's interface for dynamics, which can warn of a trajectory's energy whenever the search jumps to an unrelated structure. A real change of electronic state at a given structure shows against its single point, and is then listed as a doubt."}, "known_errors": ["This sort of step hasn't been checked against measurements. Where 17 saddles from the same search were set against experiments, mostly for small molecules on silicon and metals, r²SCAN+rVV10's energy from the gas was off by 0.38 eV on average (70% of their mean size), and too low in 16.", "In a random 44 steps with a whole barrier, a harder search from another seed moved that by a mean 0.04 eV (3%), and lowered no highest saddle by over 0.05 eV, but in two it found only a barrier 0.3 or 0.5 eV (5 or 48%) higher. Of eight with a partial or stray path, it lowered one by 1.05 eV (75% of those barriers' mean). Of 11 with no barrier, it gave a saddle in one. ", "Energies are electronic ones, extrapolated to no smearing, with no zero-point, thermal or entropy terms and no spin–orbit coupling. They hold for this slab and coverage, and the slab's size wasn't varied for this case.", "The usual search tries only some starts, at nearby pairs of sites, so for a dissociation it can miss a much easier route, such as an attack from another side or by a farther atom."], "doubts": ["The crystal's relaxed lattice is up to 2.5% from the measured one (Acta Cryst. B 25, 1420), and the slab's W planes lie 3 to 4% further apart than in that relaxed crystal.", "Some of these results are doubtful; see the notes after them."], "reacting_bonds": {"mechanism_searched": "One C–F bond parts. The halves were drawn towards open atoms of the surface, but are free to end anywhere, or to part further.", "site_and_mechanism": "with F drawn to W and C to O", "bonds_to_break": ["F131–C129"], "pairs_that_the_search_drew_together": ["W107–F131", "O128–C129"]}, "outcome": "One saddle was found on the path. The lowest product found with no other bond of the gas parted is CHF₂ (on 1 O and 1 W) + F (on 1 W).", "values": [{"quantity": "barrier", "definition": "The energy of the saddle less that of the adsorbed complex. The path itself starts 0.03 eV above the latter, and no barrier between those two was calculated.", "eV": {"r²SCAN+rVV10": 1.6, "HSE06-D3(BJ)": 2.06, "rev-vdW-DF2": 1.58, "RPBE": 1.93, "ωB97M-V": 1.75}, "agreement": "The slab's 4 methods with dispersion span 0.48 eV, or 30% of r²SCAN+rVV10's value.", "zero_point_term_to_add_eV": {"r²SCAN+rVV10": -0.03}}, {"quantity": "saddle's energy from the gas", "definition": "The energy of the saddle less that of the reactants apart. It's negative where the saddle lies below the gas's level.", "eV": {"r²SCAN+rVV10": 1.05, "HSE06-D3(BJ)": 1.68, "rev-vdW-DF2": 1.2, "RPBE": 2.15, "ωB97M-V": 1.24}, "agreement": "The slab's 4 methods with dispersion agree on the sign, and span 0.63 eV, or 60% of r²SCAN+rVV10's value. RPBE, without dispersion, has the same sign as r²SCAN+rVV10.", "zero_point_term_to_add_eV": {"r²SCAN+rVV10": 0.0}}, {"quantity": "reverse barrier", "definition": "The energy of the saddle less that of the path's end.", "eV": {"r²SCAN+rVV10": 1.57, "HSE06-D3(BJ)": 1.74, "rev-vdW-DF2": 1.54, "RPBE": 1.62, "ωB97M-V": 1.59}, "agreement": "The slab's 4 methods with dispersion span 0.20 eV, or 13% of r²SCAN+rVV10's value.", "zero_point_term_to_add_eV": {"r²SCAN+rVV10": -0.04}}, {"quantity": "largest rise", "definition": "Each method's own largest rise from one state to a later one, between the reactants and the products, among the states that it calculated. In r²SCAN+rVV10 it's from the adsorbed complex to the saddle.", "eV": {"r²SCAN+rVV10": 1.6, "HSE06-D3(BJ)": 2.06, "rev-vdW-DF2": 1.58, "RPBE": 2.15, "ωB97M-V": 1.75}, "agreement": "The slab's 4 methods with dispersion span 0.48 eV, or 30% of r²SCAN+rVV10's value.", "zero_point_term_to_add_eV": {"r²SCAN+rVV10": -0.03}}, {"quantity": "adsorption energy", "definition": "The energy of the adsorbed complex less that of the reactants apart. It's negative where the gas binds, before it reacts. Only places near the reacting sites were searched.", "eV": {"r²SCAN+rVV10": -0.55, "HSE06-D3(BJ)": -0.38, "rev-vdW-DF2": -0.38, "RPBE": 0.22, "ωB97M-V": -0.52}, "agreement": "The slab's 4 methods with dispersion agree on the sign, and span 0.17 eV, or 31% of r²SCAN+rVV10's value. RPBE, without dispersion, has the opposite sign to r²SCAN+rVV10.", "zero_point_term_to_add_eV": {"r²SCAN+rVV10": 0.03}}, {"quantity": "reaction energy", "definition": "The energy of the path's end less that of the reactants apart. It's negative where the step releases energy. The product is the minimum in which this path ends, and may not be the lowest.", "eV": {"r²SCAN+rVV10": -0.52, "HSE06-D3(BJ)": -0.06, "rev-vdW-DF2": -0.34, "RPBE": 0.53, "ωB97M-V": -0.35}, "agreement": "The slab's 4 methods with dispersion agree on the sign, and span 0.46 eV, or 88% of r²SCAN+rVV10's value. RPBE, without dispersion, has the opposite sign to r²SCAN+rVV10.", "zero_point_term_to_add_eV": {"r²SCAN+rVV10": 0.04}}, {"quantity": "reaction energy to the lowest product found", "definition": "The energy of the same bond's splitting, to the lowest product of a separate search over sites and conformers, which a learned potential proposed and DFT relaxed. No path to that product was calculated. This case's series take this value. In it C129 is bonded to H130, F133, O127 and F132; F131 is bonded to W107. r²SCAN+rVV10 chose that product, and in RPBE the record's other one is lower.", "eV": {"r²SCAN+rVV10": -0.79, "HSE06-D3(BJ)": -0.18, "rev-vdW-DF2": -0.49, "RPBE": 0.75, "ωB97M-V": -0.62}, "agreement": "The slab's 4 methods with dispersion agree on the sign, and span 0.61 eV, or 77% of r²SCAN+rVV10's value. RPBE, without dispersion, has the opposite sign to r²SCAN+rVV10."}], "rate_constants": {"about": "log₁₀ of rates in s⁻¹ over one saddle at one site, by harmonic transition-state theory. Each takes its method's energies, and r²SCAN+rVV10's quantum vibrations of the atoms that the zero-point terms cover, with those under 50 cm⁻¹ raised to that. The spread is that of the methods with dispersion. It isn't the whole error, since tunnelling, other paths, anharmonic motion and the other atoms' entropy are left out. None is given where a barrier is too low for the theory, or from a molecule that the method binds by under 3kT. They haven't been checked against measurements, and aren't rates of growth or etching.", "tables": [{"of": "From the gas over the saddle. It's for a free site and an ideal gas at 1 Torr, and holds while adsorbed molecules mostly desorb again. None is given where they would mostly fill the site.", "rates": [{"celsius": 25, "log10_per_second": {"r²SCAN+rVV10": -17.4, "HSE06-D3(BJ)": -28.1, "rev-vdW-DF2": -20.0, "RPBE": -35.9, "ωB97M-V": -20.6}, "spread_in_decades": 10.7}, {"celsius": 250, "log10_per_second": {"r²SCAN+rVV10": -9.5, "HSE06-D3(BJ)": -15.5, "rev-vdW-DF2": -11.0, "RPBE": -20.0, "ωB97M-V": -11.3}, "spread_in_decades": 6.0}, {"celsius": 600, "log10_per_second": {"r²SCAN+rVV10": -5.0, "HSE06-D3(BJ)": -8.7, "rev-vdW-DF2": -5.9, "RPBE": -11.4, "ωB97M-V": -6.1}, "spread_in_decades": 3.7}]}, {"of": "From the adsorbed complex over the saddle. The molecule can desorb instead, so this doesn't rank gases by how readily they react.", "rates": [{"celsius": 25, "log10_per_second": {"r²SCAN+rVV10": -14.9, "HSE06-D3(BJ)": -22.7, "rev-vdW-DF2": -14.6, "RPBE": null, "ωB97M-V": -17.5}, "spread_in_decades": 8.1}, {"celsius": 250, "log10_per_second": {"r²SCAN+rVV10": -3.5, "HSE06-D3(BJ)": -7.9, "rev-vdW-DF2": -3.3, "RPBE": null, "ωB97M-V": -4.9}, "spread_in_decades": 4.6}, {"celsius": 600, "log10_per_second": {"r²SCAN+rVV10": 2.7, "HSE06-D3(BJ)": 0.0, "rev-vdW-DF2": 2.8, "RPBE": null, "ωB97M-V": 1.8}, "spread_in_decades": 2.8}]}, {"of": "Backwards from the path's end over the saddle.", "rates": [{"celsius": 25, "log10_per_second": {"r²SCAN+rVV10": -13.7, "HSE06-D3(BJ)": -16.6, "rev-vdW-DF2": -13.2, "RPBE": -14.5, "ωB97M-V": -14.0}, "spread_in_decades": 3.4}, {"celsius": 250, "log10_per_second": {"r²SCAN+rVV10": -2.4, "HSE06-D3(BJ)": -4.1, "rev-vdW-DF2": -2.1, "RPBE": -2.8, "ωB97M-V": -2.6}, "spread_in_decades": 2.0}, {"celsius": 600, "log10_per_second": {"r²SCAN+rVV10": 3.6, "HSE06-D3(BJ)": 2.6, "rev-vdW-DF2": 3.8, "RPBE": 3.4, "ωB97M-V": 3.5}, "spread_in_decades": 1.2}]}]}, "notes": ["HSE06-D3(BJ)'s values are less sure, since the program warned of the surface before the step, the saddle, the path's end and the adsorbed complex (dispersion reference change).", "D3's coefficients for W switch near these structures, by a step of about 0.15 eV for each such atom, so HSE06-D3(BJ)'s values, and any that build on them, are less sure."], "states": {"about": "All of these are r²SCAN+rVV10's, unless a key names another method. An atom's number is its place in the cell, and a bonded neighbour is any atom within about 1.3 times the sum of the covalent radii, which at a saddle can be a mere contact. Energies count from the surface before the step, with any arriving gas far away. An imaginary wavenumber is from DFT's curvature along a direction that the optimiser's model gave, so its size is a lower limit. Stiff vibrations are the harmonic ones above 1300 cm⁻¹, of the atoms around the reacting bonds alone. A slab's gap and edges are those of the whole thin slab at its k-points, surface states and underside included, so they aren't the material's own. Those points omit Γ, so they can overstate even the slab's gap, and serve only to compare states. Where a molecule has no bound empty level, its LUMO is a state of its box. The dipole is the whole cell's, and is positive where its positive end is on top.", "in_order": [{"state": "the surface before the step", "is": "a minimum", "bonded_neighbours_Å": {"W107": "O95 1.73, O101 1.85, O121 1.87, O105 1.90, O123 1.92", "O128": "W116 1.69"}, "bader_charges_e": {"W107": 3.13, "O128": -0.79}, "gap_eV": {"r²SCAN+rVV10": 2.05, "HSE06-D3(BJ)": 2.95}, "band_edges_from_the_vacuum_eV": {"r²SCAN+rVV10": {"highest_filled": -8.37, "lowest_empty": -6.32}, "HSE06-D3(BJ)": {"highest_filled": -9.12, "lowest_empty": -6.17}}, "dipole_e_Å": -0.01}, {"state": "the arriving gas", "is": "a molecule of CHF₃", "lengths_Å": {"F131–C129": 1.34}, "stiff_vibrations_per_cm": [1378, 1383, 3103], "bonded_neighbours_Å": {"C129": "H130 1.09, F132 1.34, F131 1.34, F133 1.34", "F131": "C129 1.34"}, "bader_charges_e": {"C129": 1.93, "F131": -0.67}, "homo_lumo_gap_eV": {"r²SCAN+rVV10": 9.86, "HSE06-D3(BJ)": 10.66}}, {"state": "the adsorbed complex", "is": "a minimum off the path, the lowest that was found with the gas whole, which may lie at another site", "energy_eV": -0.55, "lengths_Å": {"F131–C129": 1.32, "F132–W109": 2.49, "C129–W109": 3.49}, "stiff_vibrations_per_cm": [1347, 1383, 3149], "bonded_neighbours_Å": {"W109": "O93 1.73, O112 1.85, O120 1.86, O104 1.91, O113 1.92, F132 2.49", "C129": "H130 1.09, F131 1.32, F133 1.32, F132 1.39", "F131": "C129 1.32", "F132": "C129 1.39, W109 2.49"}, "bader_charges_e": {"W109": 3.15, "C129": 1.89, "F131": -0.67, "F132": -0.68, "sum over the atoms from the gas": 0.01}, "gap_eV": {"r²SCAN+rVV10": 2.06, "HSE06-D3(BJ)": 2.96}, "dipole_e_Å": 0.1, "other_bonds_since_the_reactants": "W109–F132 formed"}, {"state": "the path's start", "is": "a minimum", "energy_eV": -0.52, "lengths_Å": {"F131–C129": 1.39, "W107–F131": 2.49, "O128–C129": 3.34}}, {"state": "the saddle", "is": "a saddle", "energy_eV": 1.05, "lengths_Å": {"F131–C129": 2.21, "W107–F131": 2.04, "O128–C129": 2.21}, "imaginary_wavenumber_per_cm": 279, "stiff_vibrations_per_cm": [1485, 3296], "bonded_neighbours_Å": {"W107": "O95 1.76, O101 1.84, O105 1.85, O123 1.96, O121 1.99, F131 2.04", "O128": "W116 1.74", "C129": "H130 1.07, F133 1.26, F132 1.26", "F131": "W107 2.04"}, "bader_charges_e": {"W107": 3.21, "O128": -0.9, "C129": 1.73, "F131": -0.71, "sum over the atoms from the gas": 0.04}, "gap_eV": {"r²SCAN+rVV10": 2.06, "HSE06-D3(BJ)": 2.96}, "dipole_e_Å": 0.46}, {"state": "the path's end", "is": "a minimum", "energy_eV": -0.52, "lengths_Å": {"F131–C129": 3.3, "W107–F131": 1.92, "O128–C129": 1.39}, "stiff_vibrations_per_cm": [1375, 1382, 3080], "bonded_neighbours_Å": {"W107": "O95 1.78, O105 1.82, O101 1.88, O123 1.94, O121 2.05, F131 1.92", "O128": "C129 1.39, W116 1.87", "C129": "H130 1.09, F132 1.34, F133 1.35, O128 1.39", "F131": "W107 1.92"}, "bader_charges_e": {"W107": 3.24, "O128": -1.1, "C129": 1.81, "F131": -0.68, "sum over the atoms from the gas": -0.06}, "gap_eV": {"r²SCAN+rVV10": 2.06, "HSE06-D3(BJ)": 2.96}, "dipole_e_Å": -0.19}]}, "structures": {"about": "Positions in Å of the reacting groups and the atoms that hold them, with the vacuum along +z. The minima and saddles are r²SCAN+rVV10's. The slab is periodic in its plane, so two bonded atoms may be printed a cell apart.", "the path's start": "O95 9.04 6.13 17.76; O101 10.85 7.31 19.55; O105 10.58 4.69 19.62; W107 9.41 6.16 19.44; W116 6.81 8.78 20.17; O121 8.28 7.56 20.04; O123 8.04 4.98 20.12; O128 6.53 8.67 21.83; C129 8.96 6.61 22.86; H130 7.94 6.47 22.49; F131 9.84 6.13 21.90; F132 9.20 5.93 23.96; F133 9.25 7.89 23.04", "the saddle": "O95 9.12 6.10 17.76; O101 10.90 7.31 19.44; O105 10.61 4.60 19.49; W107 9.52 6.09 19.48; W116 6.86 8.76 20.09; O121 8.28 7.59 19.91; O123 8.00 4.99 20.05; O128 6.66 8.55 21.80; C129 8.30 7.29 22.59; H130 7.94 6.82 21.70; F131 9.82 6.11 21.50; F132 8.02 6.82 23.73; F133 9.09 8.26 22.62", "the path's end": "O95 9.14 6.12 17.76; O101 10.94 7.30 19.41; O105 10.64 4.57 19.46; W107 9.56 6.03 19.49; W116 6.93 8.73 19.92; O121 8.31 7.62 19.86; O123 8.01 4.96 19.98; O128 6.67 8.58 21.77; C129 7.57 8.24 22.77; H130 8.13 7.34 22.53; F131 9.76 6.19 21.40; F132 6.87 8.09 23.90; F133 8.42 9.28 22.94"}, "notes_on_the_results": {"doubts": ["The program warned of the lowest product in HSE06-D3(BJ) (dispersion reference change).", "Another proposed path, which might be lower, came to nothing in DFT. The path has a hump, at which no saddle was found."]}, "run_times": ["search for the step's paths with the learned potential PET-MAD and D3(BJ) (133 atoms): 4,103 s on 16 vCPUs (Intel Xeon).", "starts for a second search with the learned potential PET-MAD and D3(BJ) (133 atoms): 443 s on 8 vCPUs (Intel Xeon).", "searches for saddles and their ends with a learned potential, and not DFT (133 atoms): 84 s on one shared H100.", "single points on a second search's paths with the learned potential PET-MAD and D3(BJ) (133 atoms): 160 s on 4 vCPUs (AMD EPYC).", "r²SCAN+rVV10 relaxation, with the learned potential PET-MAD choosing the steps, 11 runs (128 to 133 atoms): 145 to 538 s each on 16 vCPUs (AMD EPYC, AMD EPYC 9755, Intel Xeon, Intel Xeon 6975P-C).", "r²SCAN+rVV10 single point, with a search for lower electronic states, 14 runs (128 to 133 atoms): 211 to 715 s each on 16 vCPUs (AMD EPYC, AMD EPYC 9755, Intel Xeon, Intel Xeon 6975P-C, Intel Xeon Platinum 8488C).", "r²SCAN+rVV10 relaxation of a molecule in the DFT code, with the learned potential PET-MAD choosing the steps (5 atoms): 20 s on 8 vCPUs (AMD EPYC).", "r²SCAN+rVV10 single point of a molecule in the DFT code, with a search for lower electronic states (5 atoms): 22 s on 8 vCPUs (AMD EPYC).", "r²SCAN+rVV10 search for saddles and their ends in the DFT code, with the learned potential PET-MAD choosing the steps (133 atoms): 26,232 s on 16 vCPUs (Intel Xeon).", "rev-vdW-DF2 single point, with a search for lower electronic states, 2 runs (128 to 133 atoms): 134 to 274 s each on 16 vCPUs (AMD EPYC 9R45, Intel Xeon Platinum 8488C).", "RPBE single point, with a search for lower electronic states, 2 runs (128 to 133 atoms): 198 to 326 s each on 16 vCPUs (AMD EPYC, Intel Xeon 6975P-C).", "HSE06-D3(BJ) single point, with a search for lower electronic states (133 atoms): 37 s on one H100.", "ωB97M-V single point, with a search for lower electronic states, 2 runs (128 to 133 atoms): 95 to 120 s each on one H100.", "rev-vdW-DF2 single point of a molecule in the DFT code, with a search for lower electronic states (5 atoms): 11 s on 8 vCPUs (AMD EPYC).", "RPBE single point of a molecule in the DFT code, with a search for lower electronic states (5 atoms): 7 s on 8 vCPUs (AMD EPYC).", "HSE06-D3(BJ) single point of a molecule in the DFT code, with a search for lower electronic states (5 atoms): 18 s on 8 vCPUs (AMD EPYC).", "ωB97M-V single point of a molecule in the DFT code, with a search for lower electronic states (5 atoms): 46 s on 8 vCPUs (AMD EPYC).", "HSE06-D3(BJ) single point, with a search for lower electronic states (128 atoms): 2,404 s on 16 vCPUs (Intel Xeon).", "a run of the DFT code that needed more memory (128 atoms): 2,837 s on 16 vCPUs (Intel Xeon).", "rev-vdW-DF2 single points on 3 structures in the DFT code, with a search for lower electronic states (133 atoms): 349 s on 16 vCPUs (AMD EPYC).", "RPBE single points on 3 structures in the DFT code, with a search for lower electronic states (133 atoms): 453 s on 16 vCPUs (Intel Xeon).", "HSE06-D3(BJ) single points on 3 structures in the DFT code, with a search for lower electronic states (133 atoms): 124 s on one H100.", "ωB97M-V single points on 3 structures in the DFT code, with a search for lower electronic states (133 atoms): 342 s on one H100.", "r²SCAN+rVV10 force constants by finite differences in the DFT code, 4 runs (128 to 133 atoms): 991 to 2,877 s each on 16 vCPUs (AMD EPYC, AMD EPYC 9755, Intel Xeon).", "r²SCAN+rVV10 force constants by finite differences in the DFT code (5 atoms): 59 s on 8 vCPUs (AMD EPYC)."]}